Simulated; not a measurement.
{"formula": "EuAu3(CN)6·3H2O", "space_group": "P6_3/mcm", "property": "Bader charges", "method": {"name": "r²SCAN+rVV10, with Bader's analysis of the density", "program": "our DFT code", "known_error": "In our tests on over 100 crystals, our DFT code's and VASP's mean charges of an element differed by 0.01 e in the median, and by about 0.3 e at most, in perchlorates, where our DFT code's match a calculation with all the electrons."}, "notes": ["A Bader charge is not an oxidation state: in a salt it's usually smaller, and in an alloy it also counts how the atoms share the space.", "Our own script averages the atoms' charges, and gives any maximum of the density on a bond between two like atoms of a non-metal or metalloid to those atoms.", "Electrons between the atoms, as in an electride, count as an atom's unless the density has a maximum there.", "The values leave out spin–orbit coupling.", "The remaining notes are on the crystal's structure and ground state.", "r²SCAN can make the volume of a compound of divalent Eu 5% too small. It also binds trivalent Eu too weakly, by about 0.6 eV for each Eu atom beyond its usual error, in our test against measurement."], "caution": "The crystal's structure or ground state is in some doubt; see the notes after the results.", "values": {"mean_charges_e": {"Eu": 2.17, "Au": 0.37, "C": 0.9, "O": -1.24, "N": -1.45, "H": 0.63}, "mean_basin_volumes_Å3": {"Eu": 15.2, "Au": 23.4, "C": 10.8, "O": 16.8, "N": 18.5, "H": 2.0}}, "structure": {"cell": {"a": 6.277, "c": 19.092}, "sites": [["Eu", "2a", 0, 0, 0.25], ["Au", "6f", 0.5, 0, 0], ["C", "12k", 0.361, 0, 0.0932], ["O", "6g", 0.6173, 0, 0.25], ["N", "12k", 0.2767, 0, 0.1473], ["H", "12k", 0.4755, 0, 0.7093]], "relaxed_in": "r²SCAN+rVV10", "starting_structure": "a measured one from the Crystallography Open Database"}, "ground_state": {"method": "r²SCAN+rVV10", "program": "our DFT code", "energy_above_hull_meV_per_atom": 274, "magnetic_order": "ferromagnetic", "kind_of_order_is_decided_in_this_method": false}, "notes_on_the_results": {"notes": ["The remaining notes are on the crystal's structure and ground state.", "Its volume ends 7% smaller than in the measured structure from which it began.", "Its Eu has a moment of about 6 μB, which marks it as trivalent, or nearly so. The real trivalent ion has no moment in its ground state, since its orbital moment, which is left out here, cancels its spin. r²SCAN+rVV10 also puts its one empty majority-spin 4f level at or just above the Fermi level, which closes any real gap or makes it far too narrow.", "The magnetic order is undecided, since the lowest states are too close to rank with confidence.", "A distortion to a lower symmetry shifts atoms by up to 0.02 Å, which is averaged out in the structure that is given.", "The ground state's Fermi level lies about 0.2 eV below a gap of about 1.7 eV, with 2 holes between them for every 50 atoms. A functional without exact exchange, or a high symmetry, can spread out a carrier that the real crystal traps. r²SCAN puts europium's filled 4f states too high, which often closes a gap, and then makes its magnetic order unreliable. In that functional the crystal's electrons nearly fill whole bands, so the real one may well be a semiconductor.", "r²SCAN+rVV10 can choose the wrong magnetic order in a metal."]}, "run_times": {"this_property": ["Our DFT code, r²SCAN+rVV10 single point with Bader charges (100 atoms, 72 k-points, spin-polarised): 12 min on 16 vCPUs (AMD EPYC)."]}}